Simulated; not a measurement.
{"title": "the dangling bond of (*Ge)₂(*GeH)Ge• taking F from CF₄, on Ge(100)-(2×1), with one H on each dimer atom", "sort": "a dangling bond's halogenation", "process": "chemical etching, by neutral molecules or atoms in a vacuum, with no ions, light or solvent", "equation": "(*Ge)₂(*GeH)Ge• + CF₄(g) → (*Ge)₂(*GeH)GeF + CF₃(g)", "notation": "A star marks an atom that is bound to the rest of the solid, a dot a dangling bond, and (g) one molecule or atom in the gas.", "surface": "Ge(100)-(2×1), with one H on each dimer atom. On the reacting Ge atom, H was taken off, which leaves a dangling bond.", "molecules": ["CF₄, carbon tetrafluoride"], "series": [{"series": "A dangling bond takes a halogen from a molecule (the surface: Ge(100)-(2×1), with one H on each dimer atom; the site: 1; the atom's end groups: none; the atom's bonds to the solid: 3)", "what_changes": "the etchant", "here": "CF₄"}, {"series": "A dangling bond takes a halogen from a molecule (the etchant: CF₄; the atom's end groups: none; the atom's bonds to the solid: 3)", "what_changes": "the surface and its site", "here": "Ge(100)-(2×1), with one H on each dimer atom; site 1; (*Ge)₂(*GeH)Ge"}], "method": {"slab": "The slab was cut from the bulk crystal, with 7 atomic layers and an H-capped back. The lowest 2 layers and their H are held. For this record DFT relaxed all but the 32 held atoms of the slab's 79 (Ge₅₆H₂₃), in a periodic cell of 11.31 by 11.31 Å at 90° (1.28 nm²) that is 27.5 Å high. The cell's sides and the held atoms' places were set beforehand, with our DFT code, another plane-wave PAW code.", "dft": "Plane-wave PAW DFT in VASP 6.6.1, with a cutoff of 500 eV, a 2×2 mesh of k-points shifted from Γ by 0.5 and 0.5 of a step, Gaussian smearing of 0.01 eV and a dipole correction. Each gas is one molecule in a box, at the same cutoff. The PAW datasets are VASP's C_GW_new, F_GW_new, Ge_GW, Ge_d and H_GW, whose projectors are applied in real space on slabs. Of an element's two, the one with the d shell as valence is for its atoms in the bonds that the search named, those that leave, those bound to N, O or F before the step, and a gas's. Structures were converged on r²SCAN+rVV10's own forces, to 0.045 eV/Å unless a doubt says otherwise, by our optimiser, in which a learned potential only chooses the next point. Each energy is then a single point from a fresh start, with its total moment held at a whole number. Where a closed shell on a slab had orbitals that polarise easily, or a narrow gap, a start with opposed moments was tried too, and a triplet if that won, if the gap was narrow or, in r²SCAN+rVV10, if one atom had filled and empty levels close together. A molecule with a small gap was tried at other total moments. Other methods began from r²SCAN+rVV10's moments, and on a slab kept an open shell's total. The lowest state is given, and that search can miss a lower one. The values in HSE06-D3(BJ), rev-vdW-DF2 and RPBE are such single points on r²SCAN+rVV10's structures, and not those methods' own minima or saddles. RPBE has no dispersion term, so can put a state that dispersion binds, as it does a large adsorbed molecule, far too high. The values on a finer k-mesh are single points on the same structures. Short launches in RPBE start each run, seed its spins, and print the charges of r²SCAN+rVV10's orbitals, which they then hold still. Their energies and forces, of which VASP can warn, aren't used. HSE06's exact exchange is on VASP's coarser grid (PRECFOCK = Fast), which by an estimate puts about 1% of such cases off by 0.02 to 0.05 eV, or over 10% of a small value.", "search": "Paths were searched with the potential PET-MAD (PET-MAD-S 1.6, learned from r²SCAN without spin), with D3(BJ) added. From 1 choice of reacting atoms it relaxed 112 poses with the bonds half made, tried to climb from 16 of them to saddles, and drove the bonds from 26 other starts, and found 1 path. 2 of the lowest paths were then tried in DFT. The record gives one that runs downhill from the gas if there is one, and otherwise the lowest, preferring those without side reactions. Each saddle has a negative curvature in DFT, and was followed down on both sides. A lower path, or another reaction altogether, may exist. Any barrier between the gas and the path's start wasn't searched for in DFT. Beside those counts, a second search from 40 new starts, with another learned potential, offered DFT two further paths. The path that is given came from it. The lowest product was also sought by a second search, from new starts.", "clusters": "A value “on a cluster” is the slab's in HSE06-D3(BJ), plus the named method's less HSE06-D3(BJ)'s on CH9F4Ge4, which is cut from each structure around the reacting atoms, with H on its 8 cut bonds. A gas is its own cluster. Those runs are PySCF's, all-electron and scalar-relativistic (X2C), with density fitting and no counterpoise correction. The functionals are in x2c-TZVPPall with added diffuse functions, and the VV10 and rVV10 terms are evaluated on densities that were converged without them. Whatever the cluster leaves out, such as most of a molecule's binding by dispersion, stays the hybrid's. As a test of the cut, the change from r²SCAN+rVV10 to HSE06-D3(BJ) in the barrier differs by 0.01 eV between cluster and slab, or 1% of that value. In six steps of deposition, ωB97M-V's values on a cluster lay a mean 0.07 eV (6%) from its values on the whole slab in our DFT code, mostly binding more, and 0.19 eV (25%) for one adsorption.", "zero_point_terms": "They are harmonic, from the vibrations of 10 atoms at and around the reacting bonds, with all the others held. DFT's are from central differences of 0.03 Å, which soften the turning of an X–H, so that a free H₂'s or HF's reads up to about 200i cm⁻¹. "}, "known_errors": ["For five abstractions of H from silanes and germane by H or Br atoms in the gas, whose measured activation energies are 0.03 to 0.22 eV, r²SCAN+rVV10 and HSE06-D3(BJ) gave no barrier, and CCSD(T) on r²SCAN+rVV10's paths was 67% too low, so all missed our mark. These checks, and any counts of repeated searches, are from calculations in our DFT code, another code. The quickest 26 of 28 steps that were searched afresh in both codes had the same sort of outcome, though in one a search found only a part of the path. Their r²SCAN+rVV10 barriers and other energies differed by a mean 0.018 eV (under 2%), and by at most 0.05 eV but for two reaction energies (0.13 and 0.28 eV), whose searches probably found different products. The other 2 weren't compared.", "In a random 44 steps with a whole barrier, a harder search from another seed moved that by a mean 0.04 eV (3%), and lowered no highest saddle by over 0.05 eV, but in two it found only a barrier 0.3 or 0.5 eV (5 or 48%) higher. Of eight with a partial or stray path, it lowered one by 1.05 eV (75% of those barriers' mean). Of 11 with no barrier, it gave a saddle in one. ", "Energies are electronic ones, extrapolated to no smearing, with no zero-point, thermal or entropy terms and no spin–orbit coupling. They hold for this slab and coverage, and the slab's size wasn't varied for this case."], "doubts": ["Semilocal DFT spreads an unpaired electron too widely, which usually lowers a radical's barriers, and can remove them."], "reacting_bonds": {"mechanism_searched": "The reacting Ge atom takes F from the molecule, whose rest leaves as a radical.", "site_and_mechanism": "directly", "bonds_to_form": ["Ge49–F81"], "bonds_to_break": ["F81–C80"]}, "outcome": "One saddle was found on the path.", "values": [{"quantity": "barrier", "definition": "The energy of the saddle less that of the adsorbed complex. The path itself starts 0.05 eV above the latter, and no barrier between those two was calculated.", "eV": {"r²SCAN+rVV10": 1.54, "HSE06-D3(BJ)": 1.78, "rev-vdW-DF2": 1.3, "RPBE": 1.19, "ωB97M-V on a cluster": 1.98, "r²SCAN+rVV10 on a finer k-mesh": 1.54}, "agreement": "The slab's 3 methods with dispersion span 0.48 eV, or 31% of r²SCAN+rVV10's value.", "zero_point_term_to_add_eV": {"r²SCAN+rVV10": -0.08}}, {"quantity": "saddle's energy from the gas", "definition": "The energy of the saddle less that of the reactants apart. It's negative where the saddle lies below the gas's level.", "eV": {"r²SCAN+rVV10": 1.35, "HSE06-D3(BJ)": 1.62, "rev-vdW-DF2": 1.14, "RPBE": 1.36, "ωB97M-V on a cluster": 1.82, "r²SCAN+rVV10 on a finer k-mesh": 1.35}, "agreement": "The slab's 3 methods with dispersion agree on the sign, and span 0.48 eV, or 36% of r²SCAN+rVV10's value. RPBE, without dispersion, has the same sign as r²SCAN+rVV10.", "zero_point_term_to_add_eV": {"r²SCAN+rVV10": -0.07}}, {"quantity": "reverse barrier", "definition": "The energy of the saddle less that of the path's end.", "eV": {"r²SCAN+rVV10": 0.85, "HSE06-D3(BJ)": 0.98, "rev-vdW-DF2": 0.54, "RPBE": 0.51, "ωB97M-V on a cluster": 1.14, "r²SCAN+rVV10 on a finer k-mesh": 0.86}, "agreement": "The slab's 3 methods with dispersion span 0.44 eV, or 52% of r²SCAN+rVV10's value.", "zero_point_term_to_add_eV": {"r²SCAN+rVV10": 0.0}}, {"quantity": "largest rise", "definition": "Each method's own largest rise from one state to a later one, between the reactants and the products, among the states that it calculated. In r²SCAN+rVV10 it's from the adsorbed complex to the saddle.", "eV": {"r²SCAN+rVV10": 1.54, "HSE06-D3(BJ)": 1.78, "rev-vdW-DF2": 1.3, "RPBE": 1.36, "ωB97M-V on a cluster": 1.98, "r²SCAN+rVV10 on a finer k-mesh": 1.54}, "agreement": "The slab's 3 methods with dispersion span 0.48 eV, or 31% of r²SCAN+rVV10's value.", "zero_point_term_to_add_eV": {"r²SCAN+rVV10": -0.08}}, {"quantity": "adsorption energy", "definition": "The energy of the adsorbed complex less that of the reactants apart. It's negative where the gas binds, before it reacts. Only places near the reacting sites were searched.", "eV": {"r²SCAN+rVV10": -0.2, "HSE06-D3(BJ)": -0.16, "rev-vdW-DF2": -0.16, "RPBE": 0.16, "ωB97M-V on a cluster": -0.16, "r²SCAN+rVV10 on a finer k-mesh": -0.19}, "agreement": "The slab's 3 methods with dispersion agree on the sign, and span 0.04 eV, or 20% of r²SCAN+rVV10's value. RPBE, without dispersion, has the opposite sign to r²SCAN+rVV10.", "zero_point_term_to_add_eV": {"r²SCAN+rVV10": 0.01}}, {"quantity": "reaction energy", "definition": "The energy of the products apart less that of the reactants apart. It's negative where the step releases energy. The surface after was relaxed from this path's end, and may not be in its lowest form.", "eV": {"r²SCAN+rVV10": 0.67, "HSE06-D3(BJ)": 0.77, "rev-vdW-DF2": 0.73, "RPBE": 0.63, "ωB97M-V on a cluster": 0.82, "r²SCAN+rVV10 on a finer k-mesh": 0.67}, "agreement": "The slab's 3 methods with dispersion agree on the sign, and span 0.10 eV, or 15% of r²SCAN+rVV10's value. RPBE, without dispersion, has the same sign as r²SCAN+rVV10.", "zero_point_term_to_add_eV": {"r²SCAN+rVV10": -0.07}}, {"quantity": "reaction energy before anything leaves", "definition": "The energy of the path's end less that of the reactants apart.", "eV": {"r²SCAN+rVV10": 0.49, "HSE06-D3(BJ)": 0.63, "rev-vdW-DF2": 0.6, "RPBE": 0.84, "ωB97M-V on a cluster": 0.67, "r²SCAN+rVV10 on a finer k-mesh": 0.49}, "agreement": "The slab's 3 methods with dispersion agree on the sign, and span 0.14 eV, or 29% of r²SCAN+rVV10's value. RPBE, without dispersion, has the same sign as r²SCAN+rVV10.", "zero_point_term_to_add_eV": {"r²SCAN+rVV10": -0.07}}, {"quantity": "desorption energy of what leaves", "definition": "The energy of the products apart less that of the path's end. It includes the surface's relaxation afterwards, and no barrier to it was searched for.", "eV": {"r²SCAN+rVV10": 0.18, "HSE06-D3(BJ)": 0.14, "rev-vdW-DF2": 0.13, "RPBE": -0.21, "ωB97M-V on a cluster": 0.15, "r²SCAN+rVV10 on a finer k-mesh": 0.18}, "agreement": "The slab's 3 methods with dispersion agree on the sign, and span 0.05 eV, or 28% of r²SCAN+rVV10's value. RPBE, without dispersion, has the opposite sign to r²SCAN+rVV10.", "zero_point_term_to_add_eV": {"r²SCAN+rVV10": 0.0}}], "rate_constants": {"about": "log₁₀ of rates in s⁻¹ over one saddle at one site, by harmonic transition-state theory. Each takes its method's energies, and r²SCAN+rVV10's quantum vibrations of the atoms that the zero-point terms cover, with those under 50 cm⁻¹ raised to that. The spread is that of the methods with dispersion. It isn't the whole error, since tunnelling, other paths, anharmonic motion and the other atoms' entropy are left out. None is given where a barrier is too low for the theory, or from a molecule that the method binds by under 3kT. They haven't been checked against measurements, and aren't rates of growth or etching.", "tables": [{"of": "From the gas over the saddle. It's for a free site and an ideal gas at 1 Torr, and holds while adsorbed molecules mostly desorb again. None is given where they would mostly fill the site.", "rates": [{"celsius": 25, "log10_per_second": {"r²SCAN+rVV10": -19.4, "HSE06-D3(BJ)": -23.9, "rev-vdW-DF2": -15.9, "RPBE": -19.6, "ωB97M-V on a cluster": -27.3}, "spread_in_decades": 11.4}, {"celsius": 250, "log10_per_second": {"r²SCAN+rVV10": -9.5, "HSE06-D3(BJ)": -12.1, "rev-vdW-DF2": -7.5, "RPBE": -9.6, "ωB97M-V on a cluster": -14.0}, "spread_in_decades": 6.5}, {"celsius": 600, "log10_per_second": {"r²SCAN+rVV10": -3.9, "HSE06-D3(BJ)": -5.5, "rev-vdW-DF2": -2.7, "RPBE": -4.0, "ωB97M-V on a cluster": -6.7}, "spread_in_decades": 4.0}]}, {"of": "From the adsorbed complex over the saddle. The molecule can desorb instead, so this doesn't rank gases by how readily they react.", "rates": [{"celsius": 25, "log10_per_second": {"r²SCAN+rVV10": -12.2, "HSE06-D3(BJ)": -16.1, "rev-vdW-DF2": -8.1, "RPBE": null, "ωB97M-V on a cluster": -19.6}, "spread_in_decades": 11.5}, {"celsius": 250, "log10_per_second": {"r²SCAN+rVV10": -1.3, "HSE06-D3(BJ)": -3.5, "rev-vdW-DF2": 1.0, "RPBE": null, "ωB97M-V on a cluster": -5.5}, "spread_in_decades": 6.5}]}, {"of": "Backwards from the path's end over the saddle. The molecule can desorb instead, so this doesn't rank gases by how readily they react.", "rates": [{"celsius": 25, "log10_per_second": {"r²SCAN+rVV10": -2.4, "HSE06-D3(BJ)": -4.6, "rev-vdW-DF2": 3.0, "RPBE": null, "ωB97M-V on a cluster": -7.3}, "spread_in_decades": 10.3}, {"celsius": 250, "log10_per_second": {"r²SCAN+rVV10": 3.8, "HSE06-D3(BJ)": 2.5, "rev-vdW-DF2": null, "RPBE": null, "ωB97M-V on a cluster": 1.0}}]}]}, "notes": ["A separate search over sites and conformers found no product of this equation alone that lies more than 0.05 eV below this path's."], "states": {"about": "All of these are r²SCAN+rVV10's, unless a key names another method. An atom's number is its place in the cell, and a bonded neighbour is any atom within about 1.3 times the sum of the covalent radii, which at a saddle can be a mere contact. Energies count from the surface before the step, with any arriving gas far away. An imaginary wavenumber is from DFT's curvature along a direction that the optimiser's model gave, so its size is roughly a lower limit. Stiff vibrations are the harmonic ones above 1300 cm⁻¹, of the atoms around the reacting bonds alone. An atom's moment is that within its Voronoi cell. A slab's gap and edges are those of the whole thin slab at its k-points, surface states and underside included, so they aren't the material's own. Those points omit Γ, so they can overstate even the slab's gap, and serve only to compare states. Where a molecule has no bound empty level, its LUMO is a state of its box. The dipole is the whole cell's, and is positive where its positive end is on top. Bader's charges are left out where their basins were doubtful, and on a slab with covalent bonds between like atoms, where their signs can mislead. Hirshfeld's are on another scale, and are usually several times smaller. ", "in_order": [{"state": "the surface before the step", "is": "a minimum", "stiff_vibrations_per_cm": [2075], "bonded_neighbours_Å": {"Ge49": "Ge41 2.46, Ge42 2.46, Ge52 2.52"}, "hirshfeld_charges_e": {"Ge49": 0.01}, "moments_muB": {"cell": 1.0, "Ge49": 0.58}, "gap_eV": {"r²SCAN+rVV10": 0.75, "HSE06-D3(BJ)": 1.09}, "band_edges_from_the_vacuum_eV": {"r²SCAN+rVV10": {"highest_filled": -4.93, "lowest_empty": -4.18}, "HSE06-D3(BJ)": {"highest_filled": -5.11, "lowest_empty": -4.02}}, "dipole_e_Å": -0.04}, {"state": "the arriving gas", "is": "a molecule of CF₄", "lengths_Å": {"F81–C80": 1.32}, "bonded_neighbours_Å": {"C80": "F83 1.32, F84 1.32, F81 1.32, F82 1.32", "F81": "C80 1.32"}, "hirshfeld_charges_e": {"C80": 0.36, "F81": -0.09}, "homo_lumo_gap_eV": {"r²SCAN+rVV10": 10.78, "HSE06-D3(BJ)": 11.86}}, {"state": "the adsorbed complex", "is": "a minimum off the path, the lowest that was found with the gas whole, which may lie at another site", "energy_eV": -0.2, "lengths_Å": {"F81–C80": 1.32, "F83–Ge42": 3.48, "F83–Ge43": 3.5}, "stiff_vibrations_per_cm": [2077], "bonded_neighbours_Å": {"Ge42": "Ge50 2.45, Ge37 2.46, Ge49 2.46, Ge34 2.48", "Ge43": "Ge35 2.45, Ge51 2.45, Ge54 2.45, Ge34 2.48", "C80": "F81 1.32, F82 1.32, F84 1.32, F83 1.33", "F81": "C80 1.32", "F83": "C80 1.33"}, "hirshfeld_charges_e": {"Ge42": -0.01, "Ge43": -0.01, "C80": 0.36, "F81": -0.08, "F83": -0.06}, "moments_muB": {"cell": 1.0, "Ge49": 0.55}, "gap_eV": {"r²SCAN+rVV10": 0.73, "HSE06-D3(BJ)": 1.08}, "dipole_e_Å": -0.02}, {"state": "the path's start", "is": "a minimum", "energy_eV": -0.14, "lengths_Å": {"Ge49–F81": 4.17, "F81–C80": 1.33}}, {"state": "the saddle", "is": "a saddle", "energy_eV": 1.35, "lengths_Å": {"Ge49–F81": 2.06, "F81–C80": 1.78}, "angles_deg": {"C80–F81–Ge49": 171}, "imaginary_wavenumber_per_cm": 576, "stiff_vibrations_per_cm": [2078], "bonded_neighbours_Å": {"Ge49": "F81 2.06, Ge41 2.45, Ge42 2.45, Ge52 2.52", "C80": "F83 1.31, F84 1.31, F82 1.31, F81 1.78", "F81": "C80 1.78, Ge49 2.06"}, "hirshfeld_charges_e": {"Ge49": 0.11, "C80": 0.32, "F81": -0.2}, "moments_muB": {"cell": 1.0, "C80": 0.36, "Ge49": 0.25}, "gap_eV": {"r²SCAN+rVV10": 0.78, "HSE06-D3(BJ)": 1.1}, "dipole_e_Å": -0.01}, {"state": "the path's end", "is": "a minimum", "energy_eV": 0.49, "lengths_Å": {"Ge49–F81": 1.77, "F81–C80": 2.7}, "stiff_vibrations_per_cm": [2090], "bonded_neighbours_Å": {"Ge49": "F81 1.77, Ge42 2.45, Ge41 2.46, Ge52 2.50", "C80": "F83 1.32, F84 1.32, F82 1.33", "F81": "Ge49 1.77"}, "hirshfeld_charges_e": {"Ge49": 0.17, "C80": 0.26, "F81": -0.26}, "moments_muB": {"cell": 1.0, "C80": 0.71}, "gap_eV": {"r²SCAN+rVV10": 1.4, "HSE06-D3(BJ)": 1.76}, "dipole_e_Å": -0.27}, {"state": "the surface after the step", "is": "a minimum", "lengths_Å": {"Ge49–F81": 1.77}, "stiff_vibrations_per_cm": [2090], "bonded_neighbours_Å": {"Ge49": "F81 1.77, Ge42 2.45, Ge41 2.45, Ge52 2.51", "F81": "Ge49 1.77"}, "hirshfeld_charges_e": {"Ge49": 0.18, "F81": -0.26}, "gap_eV": {"r²SCAN+rVV10": 1.39, "HSE06-D3(BJ)": 1.75}, "band_edges_from_the_vacuum_eV": {"r²SCAN+rVV10": {"highest_filled": -5.22, "lowest_empty": -3.83}, "HSE06-D3(BJ)": {"highest_filled": -5.42, "lowest_empty": -3.67}}, "dipole_e_Å": -0.24}, {"state": "the leaving gas", "is": "a molecule of CF₃", "bonded_neighbours_Å": {"C80": "F84 1.32, F82 1.32, F83 1.32"}, "hirshfeld_charges_e": {"C80": 0.25}, "moments_muB": {"molecule": 1.0, "C80": 0.74}, "homo_lumo_gap_eV": {"r²SCAN+rVV10": 3.85, "HSE06-D3(BJ)": 4.78}}]}, "structures": {"about": "Positions in Å of the reacting groups and the atoms that hold them, with the vacuum along +z. The minima and saddles are r²SCAN+rVV10's. The slab is periodic in its plane, so two bonded atoms may be printed a cell apart.", "the path's start": "Ge41 4.33 4.18 14.03; Ge42 7.14 6.99 14.02; Ge49 6.19 5.13 15.32; Ge52 7.97 3.35 15.28; C80 2.46 6.40 18.65; F81 2.68 5.85 17.46; F82 1.36 7.14 18.59; F83 2.29 5.44 19.55; F84 3.49 7.15 18.99", "the saddle": "Ge41 4.31 4.16 14.00; Ge42 7.15 7.01 14.02; Ge49 6.19 5.12 15.26; Ge52 7.97 3.34 15.29; C80 4.50 6.15 18.53; F81 5.42 5.66 17.09; F82 3.23 5.99 18.24; F83 4.88 5.38 19.52; F84 4.79 7.41 18.77", "the path's end": "Ge41 4.30 4.15 14.04; Ge42 7.17 7.02 13.99; Ge49 6.25 5.10 15.19; Ge52 8.00 3.31 15.26; C80 3.41 5.59 17.86; F81 5.93 5.54 16.88; F82 2.22 5.50 17.27; F83 3.61 4.56 18.66; F84 3.52 6.73 18.52"}, "run_times": ["search for the step's paths with the learned potential PET-MAD and D3(BJ) (84 atoms): 821 s on 16 vCPUs (Intel Xeon).", "starts for a second search with the learned potential PET-MAD and D3(BJ) (84 atoms): 256 s on 8 vCPUs (AMD EPYC).", "searches for saddles and their ends with a learned potential, and not DFT (84 atoms): 48 s on one shared H100.", "single points on a second search's paths with the learned potential PET-MAD and D3(BJ) (84 atoms): 63 s on 4 vCPUs (Intel Xeon).", "search for the lowest product with the learned potential PET-MAD and D3(BJ) (84 atoms): 119 s on 16 vCPUs (AMD EPYC).", "first guesses at the step's saddles with the learned potential PET-MAD and D3(BJ) (84 atoms): 236 s on 16 vCPUs (AMD EPYC).", "relaxations with a learned potential, and not DFT (80 atoms): 8 s on one shared H100.", "checks of the proposed structures with the learned potential PET-MAD and D3(BJ) (84 atoms): 36 s on 8 vCPUs (AMD EPYC).", "single points of a molecule or a capped cluster in HSE06-D3(BJ), ωB97M-V, r²SCAN+rVV10, in a triple-zeta basis, in PySCF, 4 runs (4 to 14 atoms): 41 to 209 s each on 8 vCPUs (AMD EPYC).", "single points of a molecule or a capped cluster in HSE06-D3(BJ), ωB97M-V, r²SCAN+rVV10, in a triple-zeta basis, in PySCF, 3 runs (18 atoms): 397 to 487 s each on 16 vCPUs (Intel Xeon)."]}